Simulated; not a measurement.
{"formula": "U2O3Cl4", "space_group": "C2/m", "property": "band gap", "method": {"name": "HSE06, without phonons or spin–orbit coupling", "program": "dft", "known_error": "We have no test on such magnets, and in our tests on four magnetic dioxides of actinides HSE06 missed the measured gap by 0.3 eV on average."}, "notes": ["Whether the gap is direct is judged in the zone of the magnetic cell, which is twice as large as the crystal's primitive cell and folds its bands.", "Spin–orbit coupling, which is left out, splits a partly filled f shell, and may change this gap markedly.", "The remaining notes are on the crystal's structure and ground state.", "A partly filled 5f shell has several states in r²SCAN, and a calculation can end in one that is up to 0.1 eV per atom above the lowest, with another gap and another ranking of the magnetic orders.", "The ground state's moments on uranium are the spins alone, without the orbital moments that spin–orbit coupling brings. The real moments on uranium, and their order, may be quite different, or they may vanish.", "r²SCAN puts the filled 5f levels of uranium too high and the empty ones too low, so the real gap may be much wider than r²SCAN's, as it was by 1.5 to 2 eV in our tests of three dioxides.", "r²SCAN+rVV10 can choose the wrong magnetic order, or give one to a crystal that really has none."], "caution": "The crystal's structure or ground state is in some doubt; see the notes after the results.", "values": {"band_gap_eV": 3.38, "gap_type": "indirect, but nearly direct", "least_direct_gap_eV": 3.39, "band_gap_with_spin_orbit_eV": null}, "structure": {"cell": {"a": 16.051, "b": 4.08, "c": 7.28, "beta": 119.79}, "sites": [["U", "4i", 0.0771, 0, 0.3245], ["O", "2a", 0, 0, 0], ["O", "4i", 0.4319, 0, 0.6822], ["Cl", "4i", 0.1021, 0, 0.7282], ["Cl", "4i", 0.2271, 0, 0.2823]], "relaxed_in": "r²SCAN+rVV10", "starting_structure": "a calculated one from the Alexandria database"}, "ground_state": {"method": "r²SCAN+rVV10", "program": "dft", "energy_above_hull_meV_per_atom": 42, "band_gap_eV": 1.3, "band_gap_with_spin_orbit_eV": 1.01, "magnetic_order": "antiferromagnetic"}, "notes_on_the_results": {"notes": ["HSE06 with spin–orbit coupling isn't set up here for magnets. The change that the coupling makes in r²SCAN+rVV10 would leave a gap of 3.08 eV, but what it does to this partly filled shell there needn't hold in HSE06.", "The remaining notes are on the crystal's structure and ground state.", "The crystal's relaxation moved far from the starting structure.", "The crystal lies 42 meV per atom above another structure of this formula, one from our own calculations in space group C2/m too but with its atoms arranged differently."]}, "run_times": {"this_property": ["HSE06 single point with band energies, 2 runs (18 atoms, 18 k-points, bands at 7 k-points, spin-polarised): 5.8 to 10 min each on 16 vCPUs.", "PBEsol+U single point, 2 runs (18 atoms, 8 k-points, spin-polarised): 28 s each on 4 vCPUs (Intel Xeon).", "PBEsol+U search for the lowest filling of the orbitals (18 atoms, 8 k-points, spin-polarised, light settings): 81 s on 4 vCPUs (Intel Xeon).", "Together these used 4.5 vCPU-hours."]}}